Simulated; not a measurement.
{"formula": "MgSn4Te5", "space_group": "R-3m", "property": "lattice thermal conductivity", "of": {"temperature_K": 600}, "method": {"name": "the phonons' Boltzmann equation with three-phonon, four-phonon and isotope scattering but none by electrons, and wave-like tunnelling between branches, on forces from r²SCAN+rVV10", "program": "The DFT code, phono3py 4.13 and FourPhonon 1.3, with our own scripts for the force constants", "known_error": "In our tests near 300 K, some in PBEsol, crystals that were too anharmonic for this method or had imaginary modes came out at 0.3 to 4 times the measured value."}, "notes": ["The crystal is taken as perfectly ordered, and any mixing of its elements on one kind of site, as in a solid solution, would usually lower the conductivity, and greatly if their masses differ widely.", "An element's sites are numbered in the order in which the structure lists them.", "The supercells' electrons are smeared by 0.2 eV, which weakens any anomaly that comes from the Fermi surface.", "Wavevectors q are in the reciprocal axes of the conventional cell.", "The values leave out spin–orbit coupling."], "caution": "Some of these results are doubtful; see the notes after them.", "values": {"conductivity_W_per_m_K": null}, "structure": {"cell": {"a": 4.434, "c": 54.104}, "sites": [["Mg", "3a", 0, 0, 0], ["Sn", "6c", 0, 0, 0.2007], ["Sn", "6c", 0, 0, 0.3981], ["Te", "3b", 0, 0, 0.5], ["Te", "6c", 0, 0, 0.0985], ["Te", "6c", 0, 0, 0.3037]], "relaxed_in": "r²SCAN+rVV10", "starting_structure": "a calculated one from the Alexandria database"}, "ground_state": {"method": "r²SCAN+rVV10", "program": "dft", "energy_above_hull_meV_per_atom": 26, "magnetic_order": "none"}, "notes_on_the_results": {"notes": ["The conductivity isn't settled, since in displacements as large as thermal motion's at 600 K the cubic forces are 36.6% of the harmonic ones, and we trust force constants of the lattice at rest only up to 30%. The fitted force constants give no imaginary phonon.", "Its phonons' widths are on average 15.2% of their frequencies, counting none as over 100%, where we trust this perturbation theory only up to 8%. Without four-phonon scattering, whose calculated rates are unsure once they are so high, the mean width would be 8.1%. The solution itself came to 0.63 W/(m K), as a mean over directions. That and the figures below may be far off, and count as no values. In our tests, crystals that were too anharmonic mostly came out at 0.4 to 0.9 times their measured conductivities, but CuI at 4 times. The force constants were fitted to the forces in 96 randomly displaced supercells, without the long-range forces of Born charges, which need a gap.", "By direction, the solution came to 0.63 W/(m K) in the plane of a and b, and 0.61 along c.", "In r²SCAN+rVV10 the crystal has no gap, or one of under 0.1 eV. Heat that electrons carry, which is most of a good metal's, is left out, and so is their scattering of phonons. In our test, InAs, InSb and black phosphorus, whose calculated gaps are under 0.1 eV, came within 13% of their measured conductivities. Cu, TiC and θ-TaN came within 15% of the lattice's part in published calculations that have that scattering, but W was 4 times as high. Al was about 2 to 3.5 times as high as published even without it. TiN, HfN, TaC and NbC, which were checked for their high values, were 4 to 9 times as high as published lattice parts.", "The heat capacity is 1.34 MJ/(m³ K). In displacements as large as classical thermal motion's, the cubic forces are 37% of the harmonic ones. The strongest bonds set that figure, which says little of a loosely held atom. Over all the modes, most of which carry little heat, the phonons' widths are on average 15.2% of their frequencies, and would be 8.1% without four-phonon scattering. Four-phonon collisions make 26% of the scattering of those that carry the heat.", "Half of the heat is carried by phonons below 40 cm⁻¹, and nine tenths below 94, in a spectrum that reaches 202. Half is carried by free paths of over 2.1 nm, in modes that hold 3.1% of the heat capacity. Half is carried by phonons that are faster than 1.5 km/s, and half by those that live longer than 1.4 ps. These medians follow whichever modes still carry the heat, so more scattering can raise them.", "By frequency, in steps of 20 cm⁻¹ from zero, the shares of the heat are 21, 29, 26, 10, 7 and 5%, with 3% above 120. By branch, counted from the lowest at each wavevector, the first 6 carry 19, 17, 14, 7, 8 and 6%, and the other 24 together 29%.", "These are the 8 modes with the largest shares of the heat on this mesh of 867 wavevectors, each with its number of equivalent wavevectors, its frequency, speed and lifetime, and their joint share: branch 2 at q = (1/17, 0, 0), ×6, 12 cm⁻¹, 2.7 km/s, 9.2 ps, 3.7%; branch 3 at q = (1/17, 0, 0), ×6, 18 cm⁻¹, 3.8 km/s, 3.7 ps, 3.0%; branch 1 at q = (1/17, 0, 0), ×6, 11 cm⁻¹, 2.3 km/s, 8.9 ps, 2.5%; branch 1 at q = (0, 1/17, 1), ×6, 12 cm⁻¹, 1.6 km/s, 14 ps, 2.2%; branch 1 at q = (1/17, 0, 1), ×6, 13 cm⁻¹, 1.8 km/s, 9.3 ps, 1.8%; branch 2 at q = (1/17, 0, 1), ×6, 13 cm⁻¹, 1.7 km/s, 9.2 ps, 1.6%; branch 2 at q = (1/17, 1/17, 1), ×12, 20 cm⁻¹, 2.2 km/s, 3.4 ps, 1.5%; branch 1 at q = (1/17, 1/17, 1), ×12, 18 cm⁻¹, 2.0 km/s, 4.0 ps, 1.4%. The modes nearest Γ also stand for the longer waves that the mesh misses, so their shares, and those of the lowest frequencies, depend on the mesh. The four-phonon rates are sampled at random, so the lifetime and share of a mode that is scattered mostly that way can be far off.", "It would be 22% higher without four-phonon scattering, the same with one isotope of each element, and the same by relaxation times, which treat every collision as resisting the flow. Tunnelling between modes gives 57% of it, or 0.36 W/(m K), which is left out of the shares of the heat above. Our own correction for the longest sound waves, which phono3py's mesh samples poorly, gives 3% of the conductivity. In grains of 100 nm, whose walls scatter every phonon, it is 0.61 W/(m K), or 97% as much. That includes 0.36 W/(m K) of tunnelling, which was calculated again with the walls' scattering added to the modes' widths. Of the heat in those grains, tunnelling aside, half is carried below 42 cm⁻¹ and nine tenths below 96, and the lowest three branches carry 48%. With tunnelling, the conductivity within such a grain is 0.62 W/(m K) along a, 0.62 along b and 0.60 along c. Tunnelling isn't calculated again for the mean values without four-phonon scattering and with one isotope of each element, but is held at 0.36 W/(m K).", "By the fitted force constants, the lowest optical mode at Γ is 36 cm⁻¹, moving the atoms mostly perpendicular to c, with 53% of its kinetic energy on Sn (50% on Sn1) and 46% on Te (43% on Te3); and the lowest mode of the waves that double the cell, at q = (0, 0, 3/2), is 20 cm⁻¹, moving the atoms mostly perpendicular to c, with 66% of its kinetic energy on Sn (48% on Sn1 and 18% on Sn2) and 34% on Te (17% on Te2 and 13% on Te1). Under 40 cm⁻¹ the fit can be off by tens of cm⁻¹, and can hide a weak instability. A mode can be low because its atoms are heavy, so these shares needn't show which atom is held most loosely.", "At 600 K its phonons are strongly damped. Heat then also shifts their frequencies, which is left out, and can change the value by a third or more.", "A separate calculation of its harmonic spectrum, by frozen waves, found no imaginary mode at its own wavevectors.", "The remaining notes are on the crystal's structure and ground state.", "The ground state's bands, in r²SCAN+rVV10, touch or overlap only slightly, and that functional can close a real gap."]}, "run_times": {"this_property": ["Drawing of randomly displaced supercells: 1 s on 4 vCPUs (AMD EPYC).", "r²SCAN+rVV10 single point, 100 runs: from 17 s (30 atoms, 32 k-points) to 97 s (50 atoms, 24 k-points) on 16 vCPUs, summing to 64 min.", "phono3py and FourPhonon, phonon Boltzmann transport with three-phonon scattering and randomly sampled four-phonon processes, after a fit of force constants to given forces (10 atoms, 867 three-phonon q-points): 2.8 min on 16 vCPUs (AMD EPYC).", "Together these used 18 vCPU-hours."]}}